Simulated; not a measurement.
{"formula": "Nb2SiTe4", "space_group": "P-1", "property": "electric field gradients and quadrupole couplings", "method": {"name": "r²SCAN+rVV10", "program": "dft", "known_error": "In our tests on 74 crystals, 83 quadrupole couplings of various elements lay typically 10% from the measured ones, and within 25% four times in five, though small ones can be far off."}, "notes": ["The gradients are for atoms at rest. Vzz is the tensor's principal value of largest size. A coupling is the size of eQVzz/h, for the isotope's tabulated quadrupole moment Q (Stone, IAEA, INDC(NDS)-0833, 2021). A site's number counts its element's sites in the structure's order.", "Spin–orbit coupling is left out, which can move the gradients at and beside Te. In our tests it moved some heavy elements' by next to nothing, and Bi's in Bi₂Se₃ by over half."], "caution": "The crystal's structure or ground state is in some doubt; see the notes after the results.", "structure": {"cell": {"a": 6.359, "b": 7.52, "c": 7.925, "alpha": 74.66, "beta": 89.99, "gamma": 82.35}, "sites": [["Nb", "2i", 0.1032, 1.0003, 0.3378], ["Nb", "2i", 0.3966, -0.0004, 0.838], ["Si", "1a", 0, 0, 0], ["Si", "1f", 0.5, 0, 0.5], ["Te", "2i", 0.1829, 0.2614, 0.543], ["Te", "2i", 0.2345, 0.2619, 0.0421], ["Te", "2i", 0.2653, 0.7382, 0.6733], ["Te", "2i", 0.3176, 0.7382, 0.1748]], "relaxed_in": "r²SCAN+rVV10", "starting_structure": "a calculated one from the Materials Project"}, "values": {"sites": {"Nb1": {"Vzz_1e21_V_per_m2": -8.67, "asymmetry": 0.06, "Vzz_axis": "towards a neighbouring Nb", "isotope": "93Nb", "quadrupole_coupling_size_MHz": 67.1, "highest_NQR_line_MHz": 11.2}, "Nb2": {"Vzz_1e21_V_per_m2": -8.68, "asymmetry": 0.06, "Vzz_axis": "towards a neighbouring Nb", "isotope": "93Nb", "quadrupole_coupling_size_MHz": 67.1, "highest_NQR_line_MHz": 11.2}, "Si1": {"Vzz_1e21_V_per_m2": -7.16, "asymmetry": 0.57}, "Si2": {"Vzz_1e21_V_per_m2": -7.1, "asymmetry": 0.58}, "Te1": {"Vzz_1e21_V_per_m2": -18.5, "asymmetry": 0.68}, "Te2": {"Vzz_1e21_V_per_m2": -18.2, "asymmetry": 0.64}, "Te3": {"Vzz_1e21_V_per_m2": -18.4, "asymmetry": 0.63}, "Te4": {"Vzz_1e21_V_per_m2": -18.3, "asymmetry": 0.64}}}, "ground_state": {"method": "r²SCAN+rVV10", "program": "dft", "energy_above_hull_meV_per_atom": 0, "magnetic_order": "none"}, "notes_on_the_results": {"notes": ["By Löwdin's projections, Nb1's d orbitals hold 4.42 electrons, and dxy + dx²−y² − (dxz + dyz)/2 − dz² is −0.22, with z along the axis of Vzz; Nb2's d orbitals hold 4.41 electrons, and dxy + dx²−y² − (dxz + dyz)/2 − dz² is −0.22, with z along the axis of Vzz. These counts move charge from anions to cations, so they compare only between sites with like neighbours, and to about 0.03 electron. A positive imbalance makes Vzz more positive, but uneven p orbitals, which aren't counted, often outweigh it.", "The remaining notes are on the crystal's structure and ground state.", "In r²SCAN+rVV10, a gap as narrow as this crystal's is often half the real one, or less."]}, "run_times": {"this_property": ["r²SCAN+rVV10 single point with electric field gradients (14 atoms, 120 k-points): 15 s on 16 vCPUs (AMD EPYC).", "r²SCAN+rVV10 single point (14 atoms, 120 k-points): 22 s on 16 vCPUs (AMD EPYC).", "Together these used 9.9 vCPU-minutes."]}}